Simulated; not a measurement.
{"formula": "SnF4", "space_group": "I4/mmm", "property": "point defect", "of": {"defect": "Er on Sn's site"}, "method": {"name": "r²SCAN+rVV10 supercell at one k-point, searched from several starting structures in PBEsol, corrected for its size, and set against HSE06's band edges, with the 4f electrons of Er held in the core, as many as Er³⁺ has", "program": "VASP 6.6.1, with our DFT code for the band edges and the permittivity, and pydefect 0.10.1 for the correction", "known_error": "This sort of defect wasn't checked systematically, but donors' levels deeper than 0.1 eV were 0.4 eV from measured ones on average, and anion vacancies' 0.6 eV; any level at which the 4f shell of Er gains or loses an electron is missing, and so is any charge that needs one; formation energies were 0.5 eV off for Schottky and Frenkel pairs, nearly all in halides, and a like calculation of neutral oxygen vacancies was 0.8 eV off."}, "notes": ["Charges from +3 to −1 were calculated, in a supercell of 80 atoms whose images lie 11.2 Å apart. There, at one mean-value k-point, away from Γ, VASP relaxed 18 defect structures with PBEsol, and then, with r²SCAN+rVV10, the best at each charge that the defect held. A relaxation stops, often at its first step in the second functional, once it is predicted to gain under 4 meV more in the first or 8 meV in the second, and that gain is counted. One that runs out of steps may have up to 50 meV left. The size correction (after Kumagai and Oba) uses a static permittivity of 4.0 to 10.5 by axis.", "Only the nearest neighbours are listed, so longer bonds may be left out.", "The remaining notes are on the crystal's structure and ground state.", "The gap of a halide in r²SCAN+rVV10 is typically 25 to 35% too narrow, by our tests."], "caution": "Some of these results are doubtful; see the notes after them.", "structure": {"cell": {"a": 4.062, "c": 7.67}, "sites": [["Sn", "2a", 0, 0, 0], ["F", "4c", 0, 0.5, 0], ["F", "4e", 0, 0, 0.2462]], "relaxed_in": "r²SCAN+rVV10", "starting_structure": "a measured one from the Crystallography Open Database"}, "values": {"stable_charges": null, "transition_levels": null, "formation_energy_with_fermi_level_at_valence_band_top_eV": null, "formation_energy_with_fermi_level_in_mid_gap_eV": null}, "ground_state": {"method": "r²SCAN+rVV10", "program": "our DFT code", "energy_above_hull_meV_per_atom": 0, "magnetic_order": "none"}, "notes_on_the_results": {"notes": ["The band edges are HSE06's, by our DFT code, 5.7 eV apart. Aligned by the mean electrostatic potential, HSE06's valence-band top lies 1.13 eV below r²SCAN+rVV10's, and its conduction-band bottom 0.36 eV above r²SCAN+rVV10's, whose gap is 4.18 eV with the supercell's settings. These values leave out spin–orbit coupling, which hardly changes the ground state's gap. Unless it is said below, a deep level stays put while those edges move, so its depth changes by that edge's shift.", "The defect's levels aren't settled, since at a charge of +3 and 0 a run didn't finish or didn't settle.", "The study goes on without counting those runs of the defect, so none of the numbers below is settled. That leaves no calculated state at a charge of +3, though one there may be stable. It may lie far lower, so any formation energy below may be far too high, and any charge beyond those that were calculated is a guess. As the Fermi level rises through the gap, the defect's charge goes from +2 to 0, then −1. (+2/0) lies 0.56 eV above the valence-band top and 5.11 eV below the conduction-band bottom. It takes more than one electron at once, but there the charge +1 lies 0.09 eV higher, so near that a negative U isn't shown. (0/−1) lies 2.18 eV above the valence-band top and 3.49 eV below the conduction-band bottom. A missing state could only deepen the acceptor level.", "At a charge of −1, it has 6 F at 1.99 to 2.30 Å, where Sn had 6 F at 1.89 to 2.03 Å, and one F atom has moved 0.9 Å away from the defect's site. At a charge of 0, with one unpaired electron and 76% of the atoms' spin on one F, it has 8 F at 2.13 to 2.56 Å, where Sn had 6 F at 1.89 to 2.03 Å, and lies 1.0 Å off the site, and one F atom has moved 1.2 Å away from the defect's site. At a charge of +2, with one unpaired electron and 69% of the atoms' spin on three F, it has 8 F at 2.11 to 2.51 Å, where Sn had 6 F at 1.89 to 2.03 Å (of which 1 F is now 2.65 Å away), and lies 1.3 Å off the site, and 2 F atoms have moved 1.3 to 1.5 Å off their sites, and two F have formed a bond of 1.45 Å.", "Formation energy, not settled: 2.14 eV with the Fermi level in mid-gap (1.68 eV at the valence-band top and −0.70 eV at the conduction-band bottom), under the conditions of growth that favour the defect most, with chemical potentials, counted from the elements at 0 K, of −15.60 eV for Er and −9.01 eV for Sn, in equilibrium with F₂ gas at 1000 K and 1 bar and solid ErSnF₇ (structure by analogy). Where the energy is below zero, the defect would form until it had moved the Fermi level.", "At a charge of 0 the defect can capture an electron from the conduction-band bottom, which frees 3.49 eV. Its luminescence isn't settled, since its levels aren't, so these numbers are only for information. The atoms then move, by 12.2 amu^½ Å in mass-weighted distance, and give 2.58 eV to phonons, so the emission peaks at 0.91 eV. Of that relaxation, 0.55 eV is the correction for the cell's size, mostly for the ions' polarisation beyond it. The motion and its forces are only those within the cell. By the forces that set off that motion, the phonons' mean energy is 36 meV, and so the Huang–Rhys factor is 72. That makes the band 0.72 eV wide at half its height in the cold, and 0.92 eV at 300 K. The two states' parabolas cross 0.08 eV up, which is the classical barrier to capture without light. Any error in HSE06's gap passes into these energies.", "At a charge of +3 and 0 at least one starting structure didn't settle, or rearranged the whole cell, and is left out. The 4f electrons of Er are held in the core, so any band edge, level or trapping that they would bring is left out. (+2/0) lies inside r²SCAN+rVV10's own valence band, and is in the gap only if it really stays put while that edge moves to HSE06's.", "The remaining notes are on the crystal's structure and ground state.", "Learned potentials relaxed some other structures of this formula and put them higher, and DFT didn't calculate them, so one may still be lower."]}, "run_times": {"this_property": ["Our DFT code, r²SCAN single point, 2 runs (5 atoms): 4 s (128 k-points) and 6 s (600 k-points) on 4 vCPUs (AMD EPYC).", "Our DFT code, r²SCAN single point with band energies, 3 runs (5 atoms): from 4 s (7×7×7 k-mesh, bands at 4 k-points) to 7 s (128 k-points, bands at 90 k-points) on 4 vCPUs (AMD EPYC), summing to 16 s.", "Our DFT code, HSE06 single point with band energies (5 atoms, 75 k-points, bands at 1 k-point): 8 s on 16 vCPUs (AMD EPYC).", "Our DFT code, r²SCAN DFPT Γ-point phonons, permittivity and Born charges with their ground state (5 atoms, 128 k-points, further k-points of its own for the field's response): 15 s on 4 vCPUs (AMD EPYC).", "pydefect, finite-size charge corrections, 19 runs: 2 to 4 s each on 4 vCPUs, summing to 49 s.", "Its runs, timed or not, include those on the perfect crystal, and any on an element, but not those behind its hull of competing phases."]}}